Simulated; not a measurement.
{"material": "HfO2 with Al on 6.25% of the cation sites and W on 3.12% of the cation sites, stress-free", "series": ["Fluorite oxides with 2 Al on cation sites and 1 W on cation sites, in a cell of 32 formula units, stress-free: the host changes", "HfO2 with 2 X on cation sites and 1 W on cation sites, in a cell of 32 formula units, stress-free: the element X changes", "HfO2 with 2n Al on cation sites and n W on cation sites, in a cell of 32 formula units, stress-free: the number n changes"], "method": "Plane-wave PAW DFT in our DFT code, with static nuclei, in a neutral periodic cell of 32 formula units, Hf29Al2WO64. Structures were searched with the learned potential PET-MAD, which also proposed the steps, and relaxed on r²SCAN+rVV10's forces at the k-point (¼, ¼, ¼). Values in r²SCAN, PBEsol and LDA are each relaxed again in that functional, on its own lattice, and HSE06's are single points on the r²SCAN+rVV10 structures. Energies, gaps and charges are taken on four k-points that include Γ, after a search for lower electronic states, which also tries spin in the main method, and in the others if the gap is narrow. A gap is between the last filled and the first empty level there, a defect's included. The smooth cutoff is centred at 570 eV, or 510 eV in HSE06. The cell's edges are free and its angles held, but for the monoclinic phase's own. The polar phase's long axis is a, its polar and spacer layers alternate along b, and its polar axis is c. Space groups are those of the pure oxides. Each phase was tested for a plateau by relaxing its atoms further, towards 0.001 eV/Å, and then its cell if they moved, and any fall of over 0.5 meV per formula unit was kept. The cations are in one fixed quasi-random arrangement. Coordinations are Hoppe's effective ones, with their weighted bond lengths. The search for the tetragonal phase leans against forms in which Hf and Zr lose their eighth bond, and of two searches for a sevenfold phase, one that keeps it whole is preferred to one that half collapses. Two cells' levels are lined up by the mean electrostatic potential at their O atoms. There is no vibrational, surface or interface energy.", "known_errors": ["The checks against measurements give mean differences, for r²SCAN+rVV10 unless another method is named. Our marks were set beforehand. A value's is in brackets, and changes between compositions or stresses have to be within 50% of their size, with 80% going the right way.", "The polar phase's lattice constants, against measured ones of HfO2 with Ce, Y or Zr and of ZrO2: 0.6% off on 16 values (mark 1%). This met our marks.", "The HSE06 gap, against a film of Hf0.5Zr0.5O2: 6% too high on 1 value (mark 10%). This met our marks.", "The tetragonal phase's energy over the monoclinic's at 0 K, against the heats of that change in hot HfO2 and ZrO2: 28% too high on 2 values (mark 30%); the change is 98% off. This missed our marks.", "Whether the dopants with which one lab found a high remanent polarisation (Y, La, Sr, Ba, Nd, Sm and Er) favour polar over monoclinic HfO2, at 6.25%, more than those with a low one (Al, Ga, In, Mg, Co and Ni): 42 of 42 pairs go the right way. This met our marks. The order within either group wasn't tested.", "Which way HfO2's phases move with more Y, Sr, Ba, Mg or Ce, against experiment: 5 of 6 go the right way. This met our marks. The wrong one is Mg's.", "Other dopants weren't checked, nor the effects of vacancies or strain.", "VASP's r²SCAN+rVV10 differs by 6% on 23 energies (of 36 meV per formula unit on average).", "In undoped crystals, on 33 energies (of 47 meV per formula unit on average), the differences from the RPA are 6% for r²SCAN+rVV10, 33% for r²SCAN, 13% for PBEsol, 35% for LDA and 50% for HSE06.", "A doped cell's stress-free phases are searched twice, the second time harder. So a lower form may remain.", "Another quasi-random arrangement of the dopants changed 84 energies between phases by 24% on average, and 28 meV per formula unit at most."], "doubts": ["Some of these results are doubtful; see the notes after them."], "energy_over_the_polar_phase_meV_per_formula_unit": {"monoclinic (P2₁/c)": {"r²SCAN+rVV10": -40.8, "r²SCAN": -57.1, "PBEsol": -56.1, "LDA": -46.0, "HSE06": -65.8, "methods_agree_on_the_sign": "yes"}, "antipolar orthorhombic (Pbca)": {"r²SCAN+rVV10": -3.8, "r²SCAN": 2.9, "PBEsol": -2.3, "LDA": -6.3, "HSE06": 6.0, "methods_agree_on_the_sign": "no"}, "tetragonal (P4₂/nmc)": {"r²SCAN+rVV10": 19.3, "r²SCAN": 14.1, "PBEsol": 18.4, "LDA": 19.9, "HSE06": 9.9, "methods_agree_on_the_sign": "yes"}, "non-polar orthorhombic (Pbcn)": {"r²SCAN+rVV10": 25.2, "r²SCAN": -13.6, "PBEsol": 25.9, "LDA": 78.8, "HSE06": -34.4, "methods_agree_on_the_sign": "no"}}, "lowest_of_these": {"r²SCAN+rVV10": "monoclinic", "r²SCAN": "monoclinic", "PBEsol": "monoclinic", "LDA": "monoclinic", "HSE06": "monoclinic"}, "r²SCAN+rVV10_over_the_polar_phase_in_two_other_quasi_random_arrangements_searched_once_meV_per_formula_unit": [{"monoclinic": -53.6, "antipolar": -13.7, "tetragonal": 14.2, "Pbcn": 14.9}, {"monoclinic": -35.2, "antipolar": 12.6, "tetragonal": 25.1, "Pbcn": 23.8}], "changes": {"from": "HfO2, stress-free", "the monoclinic (P2₁/c) phase's energy over the polar phase's, in meV per formula unit": {"r²SCAN+rVV10": 3.4, "r²SCAN": 4.6, "PBEsol": 4.7, "LDA": 3.6, "HSE06": 3.5, "methods_agree_on_the_sign": "yes"}, "the antipolar orthorhombic (Pbca) phase's energy over the polar phase's, in meV per formula unit": {"r²SCAN+rVV10": 16.0, "r²SCAN": 18.9, "PBEsol": 14.4, "LDA": 12.3, "HSE06": 19.4, "methods_agree_on_the_sign": "yes"}, "the tetragonal (P4₂/nmc) phase's energy over the polar phase's, in meV per formula unit": {"r²SCAN+rVV10": -62.0, "r²SCAN": -68.6, "PBEsol": -56.9, "LDA": -48.4, "HSE06": -67.3, "methods_agree_on_the_sign": "yes"}, "the non-polar orthorhombic (Pbcn) phase's energy over the polar phase's, in meV per formula unit": {"r²SCAN+rVV10": -40.7, "r²SCAN": -34.0, "PBEsol": -36.7, "LDA": -44.2, "HSE06": -30.3, "methods_agree_on_the_sign": "yes"}, "the polar phase's gap, in eV": {"r²SCAN+rVV10": -2.04, "r²SCAN": -2.02, "PBEsol": -1.79, "LDA": -1.8, "HSE06": -2.13, "methods_agree_on_the_sign": "yes"}, "the polar phase's last filled and first empty levels, in eV": {"HSE06": [0.12, -2.02]}}, "phases": {"polar orthorhombic (Pca2₁)": {"search": "PET-MAD relaxed 51 starts, of which 51 kept this phase, and r²SCAN+rVV10 refined 6.", "r²SCAN+rVV10": {"a_b_c_A": [5.237, 4.983, 5.024], "volume_per_cation_site_A3": 32.78, "by_element": {"Al": {"coordination": 5.6, "bond_A": 1.963, "bader_charge_e": 2.6}, "Hf": {"coordination": 6.6, "bond_A": 2.124, "bader_charge_e": 2.73}, "W": {"coordination": 5.9, "bond_A": 1.942, "bader_charge_e": 3.14}, "O": {"coordination": 3.3, "bond_A": 2.103, "bader_charge_e": -1.37}}, "mean_anion_shifts_from_fluorite_A": {"tetragonal_along_a": 0.373, "polar_along_c": 0.255, "antipolar_along_c": 0.281}, "rms_shift_from_the_pure_phase_A": 0.11}, "r²SCAN": {"a_b_c_A": [5.262, 4.996, 5.039]}, "PBEsol": {"a_b_c_A": [5.233, 4.985, 5.023]}, "LDA": {"a_b_c_A": [5.181, 4.945, 4.978]}, "gap_eV": {"r²SCAN+rVV10": 2.94, "r²SCAN": 2.96, "PBEsol": 2.59, "LDA": 2.57, "HSE06": 4.01}}, "monoclinic (P2₁/c)": {"search": "PET-MAD relaxed 51 starts, of which 51 kept this phase, and r²SCAN+rVV10 refined 2.", "r²SCAN+rVV10": {"a_b_c_A": [5.282, 5.072, 5.126], "angles_deg": [90.0, 90.0, 99.0], "volume_per_cation_site_A3": 33.91, "by_element": {"Al": {"coordination": 5.2, "bond_A": 1.939, "bader_charge_e": 2.6}, "Hf": {"coordination": 6.6, "bond_A": 2.118, "bader_charge_e": 2.72}, "W": {"coordination": 6.0, "bond_A": 1.953, "bader_charge_e": 3.13}, "O": {"coordination": 3.3, "bond_A": 2.101, "bader_charge_e": -1.36}}}, "r²SCAN": {"a_b_c_A": [5.309, 5.091, 5.127], "angles_deg": [90.0, 90.0, 99.1]}, "PBEsol": {"a_b_c_A": [5.278, 5.073, 5.13], "angles_deg": [90.0, 90.0, 99.3]}, "LDA": {"a_b_c_A": [5.22, 5.026, 5.096], "angles_deg": [90.0, 90.0, 99.2]}, "gap_eV": {"r²SCAN+rVV10": 2.77, "r²SCAN": 2.82, "PBEsol": 2.41, "LDA": 2.38, "HSE06": 3.81}, "last_filled_and_first_empty_levels'_shifts_from_the_polar_phase_eV": {"HSE06": [0.07, -0.12]}}, "antipolar orthorhombic (Pbca)": {"search": "PET-MAD relaxed 51 starts, of which 51 kept this phase, and r²SCAN+rVV10 refined 2.", "r²SCAN+rVV10": {"a_b_c_A": [5.19, 4.963, 5.03], "volume_per_cation_site_A3": 32.39, "by_element": {"Al": {"coordination": 5.4, "bond_A": 1.963, "bader_charge_e": 2.6}, "Hf": {"coordination": 6.8, "bond_A": 2.13, "bader_charge_e": 2.73}, "W": {"coordination": 6.5, "bond_A": 1.97, "bader_charge_e": 3.14}, "O": {"coordination": 3.4, "bond_A": 2.109, "bader_charge_e": -1.37}}}, "r²SCAN": {"a_b_c_A": [5.2, 4.977, 5.045]}, "PBEsol": {"a_b_c_A": [5.19, 4.963, 5.028]}, "LDA": {"a_b_c_A": [5.149, 4.921, 4.983]}, "gap_eV": {"r²SCAN+rVV10": 2.99, "r²SCAN": 2.99, "PBEsol": 2.63, "LDA": 2.62, "HSE06": 4.06}, "last_filled_and_first_empty_levels'_shifts_from_the_polar_phase_eV": {"HSE06": [-0.1, -0.05]}}, "tetragonal (P4₂/nmc)": {"search": "PET-MAD relaxed 67 starts, of which 67 kept this phase, and r²SCAN+rVV10 refined 9.", "r²SCAN+rVV10": {"a_b_c_A": [5.208, 5.029, 5.05], "volume_per_cation_site_A3": 33.07, "by_element": {"Al": {"coordination": 4.0, "bond_A": 1.795, "bader_charge_e": 2.59}, "Hf": {"coordination": 6.4, "bond_A": 2.121, "bader_charge_e": 2.73}, "W": {"coordination": 5.5, "bond_A": 1.926, "bader_charge_e": 3.14}, "O": {"coordination": 3.1, "bond_A": 2.088, "bader_charge_e": -1.37}}, "rms_shift_from_the_pure_phase_A": 0.31, "share_of_Hf_and_Zr_with_eight_bonds_of_those_that_vacancies_allow": 0.31}, "r²SCAN": {"a_b_c_A": [5.238, 5.043, 5.073]}, "PBEsol": {"a_b_c_A": [5.206, 5.033, 5.056]}, "LDA": {"a_b_c_A": [5.142, 4.99, 5.007]}, "gap_eV": {"r²SCAN+rVV10": 3.17, "r²SCAN": 3.14, "PBEsol": 2.76, "LDA": 2.78, "HSE06": 4.25}, "last_filled_and_first_empty_levels'_shifts_from_the_polar_phase_eV": {"HSE06": [-0.13, 0.11]}}, "non-polar orthorhombic (Pbcn)": {"search": "PET-MAD relaxed 51 starts, of which 51 kept this phase, and r²SCAN+rVV10 refined 2.", "r²SCAN+rVV10": {"a_b_c_A": [5.672, 4.867, 5.165], "volume_per_cation_site_A3": 35.65, "by_element": {"Al": {"coordination": 5.9, "bond_A": 1.955, "bader_charge_e": 2.61}, "Hf": {"coordination": 5.8, "bond_A": 2.077, "bader_charge_e": 2.73}, "W": {"coordination": 5.7, "bond_A": 1.909, "bader_charge_e": 3.18}, "O": {"coordination": 2.9, "bond_A": 2.058, "bader_charge_e": -1.37}}}, "r²SCAN": {"a_b_c_A": [5.701, 4.871, 5.183]}, "PBEsol": {"a_b_c_A": [5.674, 4.872, 5.163]}, "LDA": {"a_b_c_A": [5.591, 4.854, 5.106]}, "gap_eV": {"r²SCAN+rVV10": 3.27, "r²SCAN": 3.28, "PBEsol": 2.93, "LDA": 2.92, "HSE06": 4.33}, "last_filled_and_first_empty_levels'_shifts_from_the_polar_phase_eV": {"HSE06": [-0.27, 0.05]}}}, "r²SCAN+rVV10_structure_of_the_polar_phase": {"cell_A": [[10.474, 0.0, 0.0], [0.0, 9.966, 0.0], [0.0, 0.0, 10.048]], "fractional_positions": {"Al": "0.0290 0.9959 0.0137; 0.5328 0.4957 0.5153", "Hf": "0.0179 0.0121 0.4958; 0.9831 0.2358 0.2417; 0.9834 0.2366 0.7510; 0.0142 0.5110 0.9982; 0.0079 0.5082 0.5023; 0.9795 0.7474 0.2529; 0.9837 0.7498 0.7556; 0.2358 0.0109 0.2477; 0.2293 0.0071 0.7519; 0.2601 0.2384 0.9935; 0.2702 0.2466 0.5007; 0.2339 0.5085 0.7459; 0.2707 0.7456 0.9938; 0.2623 0.7417 0.5011; 0.5113 0.0092 0.0027; 0.5155 0.0072 0.4988; 0.4891 0.2486 0.2593; 0.4836 0.2427 0.7491; 0.5178 0.5094 0.9942; 0.4833 0.7386 0.2500; 0.4850 0.7337 0.7387; 0.7342 0.0095 0.2446; 0.7308 0.0102 0.7508; 0.7656 0.2399 0.9982; 0.7682 0.2417 0.4978; 0.7273 0.5080 0.2541; 0.7363 0.5086 0.7494; 0.7686 0.7481 0.9997; 0.7610 0.7428 0.5033", "W": "0.2285 0.5105 0.2481", "O": "0.1359 0.1453 0.1247; 0.1186 0.1497 0.3736; 0.1351 0.1456 0.6247; 0.1064 0.1361 0.8798; 0.0700 0.4160 0.1845; 0.1870 0.4169 0.4147; 0.0693 0.4069 0.6734; 0.1811 0.4099 0.9267; 0.1449 0.6387 0.1310; 0.1044 0.6384 0.3724; 0.1334 0.6442 0.6246; 0.1170 0.6472 0.8777; 0.0679 0.9095 0.1762; 0.1825 0.9092 0.4233; 0.0676 0.9096 0.6729; 0.1783 0.9109 0.9333; 0.3846 0.1214 0.1276; 0.3669 0.1116 0.3759; 0.3832 0.1044 0.6246; 0.3603 0.1048 0.8755; 0.3090 0.3592 0.1873; 0.4367 0.3542 0.4359; 0.3147 0.3383 0.6820; 0.4293 0.3413 0.9310; 0.3806 0.6000 0.1204; 0.3356 0.6174 0.3518; 0.3915 0.5982 0.6032; 0.3685 0.6049 0.8658; 0.3205 0.8461 0.1702; 0.4298 0.8398 0.4277; 0.3144 0.8349 0.6812; 0.4337 0.8402 0.9237; 0.6356 0.1457 0.1254; 0.6176 0.1445 0.3744; 0.6337 0.1454 0.6241; 0.6066 0.1436 0.8764; 0.5654 0.4093 0.1733; 0.6795 0.4077 0.4326; 0.5671 0.4102 0.6801; 0.6834 0.4100 0.9266; 0.6337 0.6473 0.1251; 0.5941 0.6280 0.3789; 0.6350 0.6369 0.6214; 0.6181 0.6484 0.8721; 0.5639 0.9114 0.1816; 0.6815 0.9081 0.4250; 0.5657 0.9058 0.6739; 0.6808 0.9145 0.9332; 0.8935 0.0984 0.1084; 0.8685 0.1054 0.3663; 0.8845 0.1036 0.6185; 0.8503 0.1231 0.8601; 0.8178 0.3391 0.1806; 0.9349 0.3401 0.4243; 0.8208 0.3443 0.6725; 0.9335 0.3456 0.9290; 0.8876 0.6077 0.1271; 0.8550 0.6086 0.3778; 0.8857 0.6096 0.6280; 0.8677 0.6110 0.8772; 0.8132 0.8386 0.1826; 0.9317 0.8415 0.4313; 0.8139 0.8397 0.6830; 0.9347 0.8567 0.9332"}}, "notes_on_the_results": {"doubts": ["The cell that is listed as tetragonal is so only on average. It has distorted with the cell's own period, and only 31% of the Hf and Zr that could have eight bonds keep them. An undistorted tetragonal phase would lie higher."]}, "run_times": ["one phase's search with PET-MAD, and its r²SCAN+rVV10 relaxations in our DFT code, 20 runs (96 atoms): 174 to 2,176 s each on 8 vCPUs (AMD EPYC 9755, Intel Xeon, Intel Xeon Platinum 8124M).", "tighter r²SCAN+rVV10 relaxations of the phases in our DFT code, 15 runs (96 atoms): 65 to 198 s each on 8 vCPUs (AMD EPYC 9755, Intel Xeon Platinum 8124M).", "r²SCAN+rVV10 single points in our DFT code, with a search for lower electronic states and Bader charges (96 atoms): 2,128 s on 8 vCPUs (AMD EPYC 9755).", "the phases, bands and saddle relaxed again in r²SCAN, in our DFT code, with steps from PET-MAD (96 atoms): 3,143 s on 8 vCPUs (AMD EPYC 9755).", "tighter r²SCAN relaxations of the phases in our DFT code (96 atoms): 381 s on 8 vCPUs (AMD EPYC 9755).", "r²SCAN single points in our DFT code, with a search for lower electronic states (96 atoms): 991 s on 8 vCPUs (AMD EPYC 9755).", "the phases, bands and saddle relaxed again in PBEsol, in our DFT code, with steps from PET-MAD (96 atoms): 2,082 s on 8 vCPUs (AMD EPYC 9755).", "tighter PBEsol relaxations of the phases in our DFT code (96 atoms): 312 s on 8 vCPUs (AMD EPYC 9755).", "PBEsol single points in our DFT code, with a search for lower electronic states (96 atoms): 245 s on 8 vCPUs (AMD EPYC 9755).", "the phases, bands and saddle relaxed again in LDA, in our DFT code, with steps from PET-MAD (96 atoms): 2,301 s on 8 vCPUs (Intel Xeon 6975P-C).", "tighter LDA relaxations of the phases in our DFT code (96 atoms): 299 s on 8 vCPUs (AMD EPYC 9755).", "LDA single points in our DFT code, with a search for lower electronic states (96 atoms): 226 s on 8 vCPUs (AMD EPYC 9755).", "HSE06 single points in our DFT code, with a search for lower electronic states, 3 runs (96 atoms): 17 to 102 s each on one H100.", "r²SCAN+rVV10 single points in our DFT code, with a search for lower electronic states, 2 runs (96 atoms): 353 to 483 s each on 8 vCPUs (AMD EPYC 9755)."]}